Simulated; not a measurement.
{"formula": "MoRuP", "space_group": "Pnma", "property": "core-level shift in X-ray photoemission", "of": {"line": "Ru 3d", "reference": "ruthenium, in space group 194"}, "method": {"name": "r²SCAN without spin–orbit coupling, with a core electron lifted to the Fermi level on one atom in a supercell of 48 atoms, and the valence electrons relaxed (ΔSCF). Our own script subtracts the reference crystal's result", "program": "VASP 6.6.1", "known_error": "Our only tests on magnets were ten lines of Fe, Co, Ni, NiO, Co₃Sn₂S₂, CuBi₂O₄ and VN (to which r²SCAN gives moments), of which divalent Cu's lay 1.5 eV below the measured one, and the others from 0.7 below to 0.4 above, while in ionic oxides without moments most lines were about 1 eV too high."}, "notes": ["A positive shift is a higher binding energy than the reference's. The initial-state part is from the level's depth in the ground state, and the screening part is positive where the hole is screened less well than in the reference. Satellites, vibrations and surfaces are left out.", "The level's depth is from the crystal's own cell, and the screening part from two runs of the supercell with the same settings, with the hole and without. There the hole's atom is a species of its own, and the others may have softer PAW files.", "The reference was calculated at its measured structure.", "The remaining notes are on the crystal's structure and ground state.", "The measured crystal that matches it was made under high pressure, and may be only metastable at normal pressure.", "r²SCAN can give a metal moments that are too large, or that the real one lacks, and can choose the wrong order."], "caution": "The crystal's structure or ground state is in some doubt; see the notes after the results.", "structure": {"cell": {"a": 6.105, "b": 3.818, "c": 6.945}, "sites": [["Mo", "4c", 0.0264, 0.25, 0.1676], ["Ru", "4c", 0.1419, 0.25, 0.5673], ["P", "4c", 0.2605, 0.25, 0.8818]], "relaxed_in": "r²SCAN", "starting_structure": "a measured one from the Crystallography Open Database"}, "values": {"binding_energy_from_the_fermi_level_eV": 279.8, "binding_energy_shift_eV": -0.2, "initial_state_part_eV": -0.45, "screening_part_eV": 0.24, "counted_from": "the Fermi level", "reference_counted_from": "the Fermi level"}, "ground_state": {"method": "r²SCAN", "program": "our DFT code", "energy_above_hull_meV_per_atom": 0, "magnetic_order": "antiferromagnetic"}, "notes_on_the_results": {"notes": ["The spins were started in the crystal's antiferromagnetic order. The reference, ruthenium, is calculated with no moments allowed, so any shift includes what the moments themselves do.", "The remaining notes are on the crystal's structure and ground state.", "Learned potentials relaxed some other structures of this formula and put them higher, and DFT didn't calculate them, so one may still be lower."]}, "run_times": {"this_property": ["VASP, r²SCAN ground state with its core levels, 2 runs: 35 s (2 atoms, 9,216 k-points) and 10 min (12 atoms, 540 k-points, spin-polarised) on 16 vCPUs (AMD EPYC).", "VASP, r²SCAN ΔSCF core-level binding energy from a ground state and a core-hole run, 2 runs: 7.2 min (36 atoms, 4×4×4 k-mesh) and 38 min (48 atoms, 45 k-points, spin-polarised) on 16 vCPUs (AMD EPYC).", "Together these used 15 vCPU-hours.", "Its runs, timed or not, include those on its reference."]}}